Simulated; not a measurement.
{"formula": "Al5C3N", "space_group": "P6_3mc", "property": "Seebeck coefficient against doping and temperature", "of": {"carriers": "holes"}, "method": {"name": "Boltzmann equation at a constant relaxation time, on r²SCAN's bands with spin–orbit coupling", "program": "The DFT code and BoltzTraP2 26.3.1", "known_error": "In our only tests with gaps over 1 eV in r²SCAN, on three oxides and TiCoSb, whose gaps reach 2.2 eV, it fell short of all 14 measured coefficients, typically by a third. Our checks add no k-points between the lines that a note describes, so a value can occasionally be off by several times what they show, above all where many bands cross near an edge, as in a supercell."}, "notes": ["Each mass is that of one parabolic band with as many holes and the same conductivity or Seebeck coefficient. Those are of the holes alone, and count the undoped crystal's own among them.", "While one sign of carrier conducts, the coefficient depends on how the relaxation time changes with energy, and not on its length. The second set of values has scattering in proportion to the density of states, which in doped crystals missed measurements by more, nearly always falling short, and sometimes had the wrong sign.", "The highest power factor is sought among the dopings of 10¹⁷ to 10²¹ per cm³ that give the coefficient the carriers' own sign, and leave the Fermi level within 0.5 eV of the gap.", "Doping only moves the Fermi level in the static crystal's bands, which is crude at 10²¹ per cm³. Phonon drag and polarons are left out, and whether the crystal can be so doped or so heated isn't calculated.", "The remaining notes are on the crystal's structure and ground state.", "A real form can lie above another if it is made at high pressure or temperature. DFT can also misrank two forms, as r²SCAN puts rutile above anatase, and hcp Co above bcc.", "The gap in r²SCAN is typically 20 to 30% too narrow, by our tests."], "caution": "Some of these results are doubtful; see the notes after them.", "structure": {"cell": {"a": 3.289, "c": 21.682}, "sites": [["Al", "2a", 0, 0, 0], ["Al", "2a", 0, 0, 0.1883], ["Al", "2b", "1/3", "2/3", 0.0846], ["Al", "2b", "1/3", "2/3", 0.3028], ["Al", "2b", "1/3", "2/3", 0.8946], ["C", "2a", 0, 0, 0.0985], ["C", "2a", 0, 0, 0.3455], ["C", "2b", "1/3", "2/3", 0.9817], ["N", "2b", "1/3", "2/3", 0.218]], "relaxed_in": "r²SCAN", "starting_structure": "a measured one from the Crystallography Open Database"}, "values": {"net_doping_per_cm3": [1e+18, 1e+19, 1e+20, 1e+21], "seebeck_coefficient_microvolt_per_K": {"300 K": [672, 474, 274, 77], "600 K": [723, 525, 326, 124], "900 K": [542, 553, 356, 156]}, "seebeck_coefficient_with_scattering_by_density_of_states_microvolt_per_K": {"300 K": [679, 480, 281, 80], "600 K": [727, 529, 330, 125], "900 K": [180, 546, 356, 152]}, "seebeck_coefficient_by_axis_microvolt_per_K": {"a": {"300 K": [673, 474, 274, 77], "600 K": [723, 525, 326, 124], "900 K": [558, 553, 356, 156]}, "c": {"300 K": [null, null, null, null], "600 K": [null, null, null, null], "900 K": [null, null, null, null]}}, "conductivity_over_relaxation_time_1e18_per_ohm_m_s": {"300 K": [0.013, 0.13, 1.3, 16], "600 K": [0.015, 0.15, 1.5, 16], "900 K": [0.018, 0.16, 1.6, 16]}, "conductivity_over_relaxation_time_by_axis_1e18_per_ohm_m_s": {"a": {"300 K": [0.02, 0.2, 2.0, 24], "600 K": [0.022, 0.22, 2.2, 24], "900 K": [0.027, 0.23, 2.3, 24]}, "c": {"300 K": [null, null, null, null], "600 K": [null, null, null, null], "900 K": [null, null, null, null]}}, "undoped_seebeck_coefficient_microvolt_per_K": {"600 K": -688, "900 K": -459}, "undoped_seebeck_coefficient_with_scattering_by_density_of_states_microvolt_per_K": {"600 K": -939, "900 K": -630}, "undoped_seebeck_coefficient_by_axis_microvolt_per_K": {"a": {"600 K": -648, "900 K": -438}, "c": {"600 K": null, "900 K": null}}, "undoped_conductivity_over_relaxation_time_1e18_per_ohm_m_s": {"600 K": 0.00023, "900 K": 0.016}, "undoped_conductivity_over_relaxation_time_by_axis_1e18_per_ohm_m_s": {"a": {"600 K": 0.00031, "900 K": 0.021}, "c": {"600 K": null, "900 K": null}}, "undoped_carriers_of_each_sign_per_cm3": {"600 K": 2700000000000000.0, "900 K": 1.9e+17}, "fermi_level_below_the_valence_band_top_eV": {"300 K": [-0.14, -0.08, -0.02, 0.1], "600 K": [-0.32, -0.2, -0.08, 0.09], "900 K": [-0.51, -0.34, -0.15, 0.08]}, "conductivity_mass_in_electron_masses": {"300 K": [2.1, 2.1, 2.1, 1.8], "600 K": [1.9, 1.9, 1.9, 1.8], "900 K": [1.8, 1.8, 1.8, 1.7]}, "seebeck_mass_in_electron_masses": {"300 K": [4.0, 4.0, 3.8, 2.7], "600 K": [3.0, 3.0, 2.9, 2.4], "900 K": [2.5, 2.5, 2.5, 2.1]}, "highest_power_factor_over_relaxation_time_1e10_W_per_m_K2_s": {"300 K": 13, "600 K": 27, "900 K": 40}, "doping_at_that_power_factor_per_cm3": {"300 K": 3e+20, "600 K": 6e+20, "900 K": 9e+20}, "seebeck_coefficient_at_that_power_factor_microvolt_per_K": {"300 K": 166, "600 K": 168, "900 K": 169}, "gap_of_these_bands_eV": 1.15}, "ground_state": {"method": "r²SCAN", "program": "dft", "energy_above_hull_meV_per_atom": 55, "magnetic_order": "none"}, "notes_on_the_results": {"notes": ["The undoped crystal's own electrons and holes change the coefficient by 10 μV/K or more up to 10¹⁸ per cm³ at 900 K, and the second set's often at heavier doping and lower temperature too. Those values hang on the gap, and on giving electrons and holes the same relaxation time. r²SCAN usually makes a gap too narrow. HSE06 gives these bands a gap of 1.62 eV.", "The bands have a gap of 1.15 eV, against a gap of 1.15 eV without spin–orbit coupling.", "The sums count the calculated bands' states within 1.2 eV of the band edges, with BoltzTraP2's limit on the Fermi function's argument (fd._FD_XMAX) set to 60. For the second set, our script finds the mean squared velocity at each energy in bins of 0.005 meV, on up to eight randomly shifted k-meshes.", "BoltzTraP2 interpolated the bands from 255 k-points that symmetry leaves distinct, and misses further points near the edges by about 1 meV. The crystal's lattice planes lie up to 21.7 Å apart, so each k-point near a band edge was put on a line of 16 across the zone, at right angles to those planes. As a check, the sums were repeated with lines of half as many, and with a Fourier series that is smoother from one line to the next, each time with other random shifts. That changes the given tables of Seebeck coefficients and conductivities by 5% or less, with a coefficient's size taken as at least 86 μV/K and at most 500. Any that it changes by over 5%, or doesn't give, is null, as is an axis's coefficient wherever its conductivity is. So is any mass or power factor that rests on one, or itself changes by over 10%, or whose best doping isn't settled.", "The undoped values hang on the gap, and the coefficient above all on the assumption that electrons and holes have the same relaxation time. At 600 K they hold only for a perfect crystal, since a real one's defects can outnumber so few carriers. At 300 K so few carriers cross the gap that they aren't given.", "The values without an axis are for grains of all orientations side by side. It can conduct under 5% as well along c as it does at best, so the coefficient there is of little use, and a few carriers of the other sign can set it.", "The remaining notes are on the crystal's structure and ground state.", "Another structure of this formula, one from the Materials Project in space group P6_3/mmc, lies 9 meV per atom below the crystal."]}, "run_times": {"this_property": ["r²SCAN+SOC single point with band energies, 4 runs (18 atoms, 98 k-points): from 12 s (bands at 32 k-points) to 41 s (bands at 159 k-points) on 16 vCPUs, summing to 91 s.", "BoltzTraP2, band interpolation and Boltzmann transport, 3 runs (18 atoms, 22 bands): from 40 s (147 irreducible k-points) to 96 s (255 irreducible k-points) on 4 vCPUs (AMD EPYC), summing to 3.8 min.", "Together these used 40 vCPU-minutes."]}}